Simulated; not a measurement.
{"formula": "NaI", "space_group": "Fm-3m", "property": "the optical frequencies, with the atoms that move in each", "method": {"name": "lattice dynamics at Γ, starting from the crystal as relaxed in revTPSS", "program": "VASP 6.6.1", "run_in": "revTPSS", "as_run": ["VASP calculated the vibrations at Γ from displacements in revTPSS, for the relaxed crystal."], "in_general": "The harmonic frequencies at the zone centre of the primitive cell are calculated in the ground state's own method and magnetic order, for a metal or an insulator. They leave out the longitudinal shift, anharmonicity and the rest of the zone, so they can't show that a crystal is stable. Against 15 or more crystals' measurements, r²SCAN's and HSE06's highest frequency was typically 2 or 3% off, more if soft. Our DFT code gives the force constants, or VASP the forces on displaced atoms, from which our own scripts take them. The scripts impose the crystal's symmetry and the acoustic sum rule, and find the modes."}, "notes": ["VASP calculated the vibrations at Γ from displacements in revTPSS, for the relaxed crystal."], "values": {"lowest_optical_vibration_at_Γ_in_cm⁻¹": 114, "highest_vibration_at_Γ_without_the_longitudinal_shift_in_cm⁻¹": 114}, "structure": {"cell": {"a": 6.498}, "sites": [["Na", "4a", 0, 0, 0], ["I", "4b", 0.5, 0.5, 0.5]], "relaxed_in": "revTPSS", "starting_structure": "a measured one from the Crystallography Open Database"}, "notes_on_the_results": {"notes": ["Optical vibrations at Γ in cm⁻¹: 114 (×3). Its kinetic energy is 85% Na and 15% I. In a polar crystal these are the transverse frequencies.", "Each element's frequency in cm⁻¹, if one of its atoms moved in every primitive cell, all in step, with the other atoms held, as a root mean square over sites and directions: Na 105 and I 45. The root mean square of all the frequencies at Γ, with the three acoustic ones as zero, is 80 cm⁻¹."]}, "run_times": {"this_calculation": ["VASP, revTPSS forces in one displaced cell for Γ phonons, 2 runs (2 atoms, 5×5×5 k-mesh): 31 to 45 s each on 16 vCPUs (AMD EPYC)."]}}